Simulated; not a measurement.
{"formula": "Sc4Pd3Ge", "space_group": "R-3m", "property": "electric field gradients and quadrupole couplings", "method": {"name": "r²SCAN", "program": "our DFT code", "known_error": "In our tests on 74 crystals, 83 quadrupole couplings of various elements lay typically 10% from the measured ones, and within 25% four times in five, though small ones can be far off."}, "notes": ["The gradients are for atoms at rest. Vzz is the tensor's principal value of largest size. A coupling is the size of eQVzz/h, for the isotope's tabulated quadrupole moment Q (Stone, IAEA, INDC(NDS)-0833, 2021). A site's number counts its element's sites in the structure's order."], "caution": "Some of these results are doubtful; see the notes after them.", "values": {"sites": {"Sc1": {"Vzz_1e21_V_per_m2": -0.55, "asymmetry": 0.0, "Vzz_axis": "along c (towards a neighbouring Pd)", "isotope": "45Sc", "quadrupole_coupling_size_MHz": 2.91, "highest_NQR_line_MHz": 0.623}, "Sc2": {"Vzz_1e21_V_per_m2": 0.29, "asymmetry": 0.0, "Vzz_axis": "along c (along its bonds to Ge and Pd)", "isotope": "45Sc", "quadrupole_coupling_size_MHz": 1.54, "highest_NQR_line_MHz": 0.329}, "Pd1": {"Vzz_1e21_V_per_m2": -2.28, "asymmetry": 0.0, "isotope": "105Pd", "quadrupole_coupling_size_MHz": 36.4, "highest_NQR_line_MHz": 10.9}, "Pd2": {"Vzz_1e21_V_per_m2": -0.53, "asymmetry": 0.0, "isotope": "105Pd", "quadrupole_coupling_size_MHz": 8.47, "highest_NQR_line_MHz": 2.54}, "Ge": {"Vzz_1e21_V_per_m2": -0.82, "asymmetry": 0.0, "isotope": "73Ge", "quadrupole_coupling_size_MHz": 3.87, "highest_NQR_line_MHz": 0.645}}}, "structure": {"cell": {"a": 4.668, "c": 23.018}, "sites": [["Sc", "6c", 0, 0, 0.1235], ["Sc", "6c", 0, 0, 0.3739], ["Pd", "3a", 0, 0, 0], ["Pd", "6c", 0, 0, 0.2498], ["Ge", "3b", 0, 0, 0.5]], "relaxed_in": "r²SCAN", "starting_structure": "a calculated one from the Alexandria database"}, "ground_state": {"method": "r²SCAN", "program": "our DFT code", "energy_above_hull_meV_per_atom": 42, "magnetic_order": "none"}, "notes_on_the_results": {"notes": ["The gradient at Pd1 and Pd2 is what is left of large parts that cancel. In our repeats of gradients over 0.3 × 10²¹ V/m² that passed our other checks, our DFT code's and VASP's sizes differed by over a quarter at 3 of 36 sites of Pd and 12 of 55 of Pt.", "At Pd1, Pd2 and Ge, a coarser mesh of k-points may change the gradient by up to a quarter, or by 0.04 × 10²¹ V/m² where it is small."]}, "run_times": {"this_property": ["Our DFT code, r²SCAN single point with electric field gradients (8 atoms, 2,916 k-points): 15 s on 16 vCPUs (AMD EPYC).", "Our DFT code, r²SCAN single point with electric field gradients (8 atoms, 1,372 k-points): 30 s on 4 vCPUs (AMD EPYC).", "Together these used 6.0 vCPU-minutes."]}}